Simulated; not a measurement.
{"formula": "BaAg6Al4", "space_group": "P-6m2", "property": "optical response and colour of a metal", "method": {"name": "r²SCAN", "program": "dft", "known_error": "In our tests on 21 metals, its reflectance near 633 nm missed the measured one by 4 percentage points in the median, but by 19 to 28 in copper, TiN and AuAl₂, and in an earlier test by 38 in VN."}, "notes": ["The spectrum is that of independent particles, without local fields or spin–orbit coupling. The free electrons' damping isn't calculated, but taken as 0.1 eV. The transitions between bands are smeared by 0.1 eV, and their lifetimes, which would smooth peaks and dips, are left out.", "A reflectance is a flat surface's at normal incidence, and the colour is that of its mirror reflection in daylight. They and ε are means over polarisations. The film is free-standing and has that mean ε, and the sunlight is AM1.5G. The sphere is far smaller than the wavelength, and a value for a range is a mean over photon energy.", "r²SCAN puts the filled d bands of Ag too high, so any transitions from them begin too low, in a true metal by some tenths of an eV.", "The lowest plasmon is taken as the first energy at which ε₁ rises through zero with an ε₂ under 2, or under 5 if that zero is sharp. The strongest peak of energy loss can lie far higher. Over 8 eV ε₁ often grazes zero, so the plasmon can be many eV wide, and another zero could have counted. Its energy hasn't been tested against measurement."], "structure": {"cell": {"a": 7.513, "c": 4.435}, "sites": [["Ba", "1a", 0, 0, 0], ["Ag", "3j", 0.5353, 0.4647, 0], ["Ag", "3k", 0.2059, 0.7941, 0.5], ["Al", "1c", "1/3", "2/3", 0], ["Al", "3k", 0.7923, 0.2077, 0.5]], "relaxed_in": "r²SCAN", "starting_structure": "a calculated one from the Alexandria database"}, "values": {"unscreened_plasma_energy_of_free_electrons_eV": 5.24, "least_unscreened_plasma_energy_over_polarisations_eV": 4.73, "polarisation_of_plasmon_and_onset": "along c", "lowest_plasmon_eV": 9.82, "interband_onset_eV": null, "reflectance_percent": {"450 nm": 64, "550 nm": 64, "633 nm": 69, "650 nm": 71}, "permittivity_at_633_nm": {"ε1": -12, "ε2": 13}, "interband_ε2": {"0.5 eV": 125, "0.75 eV": 60, "1 eV": 35, "1.25 eV": 29, "1.5 eV": 17, "2 eV": 12, "3 eV": 7.3, "5 eV": 4.8}, "plasmonic_quality_−ε1/ε2_at_633_nm": 0.94, "colour_CIELAB": {"L*": 84, "a*": 3, "b*": 1, "C*": 3}, "sunlight_absorbed_by_an_opaque_piece_percent": 27, "daylight_through_a_10_nm_film_percent": 31, "width_of_hyperbolic_range_eV": 0.0, "absorption_of_a_small_sphere_in_water_um2_per_um3": {"400 to 700 nm": 22, "700 to 1350 nm": 3.4}, "mean_interband_ε2_from_800_to_2500_nm": 47}, "ground_state": {"method": "r²SCAN", "program": "dft", "energy_above_hull_meV_per_atom": 73, "magnetic_order": "none"}, "notes_on_the_results": {"notes": ["The free electrons' plasma energy is 5.24 eV (4.7 across c and 6.1 along c). The plasmon is given for light polarised along c, where the crystal conducts best. With the transitions between bands, the lowest plasmon lies at 9.82 eV, where that polarisation's ε₁ rises through zero and ε₂, with the free electrons' part, is 1.5.", "For light polarised along c, the ε₂ of the transitions between bands is already over 1 at 0.3 eV, the lowest energy that is looked at, so no onset is given. A clear window, in which it stays under 1 just above the plasmon, is looked for only where the plasmon lies under 5 eV.", "At 633 nm, depending on the polarisation, it reflects 71% across c and 67% along c, a contrast of 4 points.", "The absorption of a small sphere of it in water has no strong, clear peak between 0.5 and 5 eV, but rises to 102 μm² per μm³ by 5 eV. The sphere's plasmon needs ε₁ near −3.5 and a small ε₂."]}, "run_times": {"this_property": ["r²SCAN single point with independent-particle optics (11 atoms, 360 k-points, 139 bands, k·p interpolation between the k-points): 99 s on 4 vCPUs (AMD EPYC)."]}}